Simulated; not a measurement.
{"formula": "VBe2", "space_group": "P6_3/mmc", "property": "magnetic ordering temperature, exchange couplings and magnons", "method": {"name": "r²SCAN linear response, with a classical Monte Carlo", "program": "The DFT code and UppASD 6.0.2"}, "notes": ["The spins are turned slightly, with all the electrons free to relax, and the energy is mapped on E = −Σ J e·e over pairs of unit vectors, so a positive J favours parallel spins.", "The model leaves out anisotropy, which can hold a collinear order against a small gain.", "The Curie–Weiss temperature is much rougher than an ordering temperature, and can have the wrong sign where couplings compete.", "A coupling's neighbours are the number of such pairs that an atom of its first site has, on average."], "caution": "Some of these results are doubtful; see the notes after them.", "structure": {"cell": {"a": 4.347, "c": 7.099}, "sites": [["V", "4f", "1/3", "2/3", 0.0654], ["Be", "2a", 0, 0, 0], ["Be", "6h", 0.8297, 0.6594, 0.25]], "relaxed_in": "r²SCAN", "starting_structure": "a calculated one from the Materials Project"}, "values": {"neel_temperature_K": null, "mean_field_temperature_K": null, "curie_weiss_temperature_K": 3.7, "model_keeps_the_order": false, "magnon_bandwidth_meV": null, "mean_spins_with_what_they_induce_μB": {"V": 0.84}, "chief_couplings": [{"pair": "V–V", "distance_Å": 2.62, "neighbours": 1, "spins": "opposed", "J_meV": -22.6}, {"pair": "V–V", "distance_Å": 2.68, "neighbours": 3, "spins": "parallel", "J_meV": 8.6}, {"pair": "V–V", "distance_Å": 4.35, "neighbours": 12, "spins": "half opposed", "J_meV": 0.4}, {"pair": "V–V", "distance_Å": 4.48, "neighbours": 1, "spins": "opposed", "J_meV": 3.5}, {"pair": "V–V", "distance_Å": 5.08, "neighbours": 6, "spins": "opposed", "J_meV": -2.3}, {"pair": "V–V", "distance_Å": 5.11, "neighbours": 3, "spins": "parallel", "J_meV": -2.8}]}, "ground_state": {"method": "r²SCAN", "program": "dft", "energy_above_hull_meV_per_atom": 0, "magnetic_order": "antiferromagnetic", "kind_of_order_is_decided_in_this_method": false}, "notes_on_the_results": {"notes": ["The state that began with all its spins parallel has moments of quite other sizes, and lies 0.43 meV per spin above this order in r²SCAN, which is far less than in the model. So its spins don't follow the model, and none of these values can be relied on.", "In this calculation it is a metal.", "All of one atom's couplings add up to: V +43.8 meV. In such a sum each counts as positive where it favours this order. The model fades them out between 12 and 24 Å, and each sum is of the faded ones, though the chief couplings are given whole. In the model, parallel spins lie 21 meV per spin above this order, with the structure held.", "Cooled in UppASD, the model ends in a spiral or canted state, 3.1 meV per spin below this order. That gain is 12.3% of the cooled state's energy. In that state the V–V pairs at 2.68 Å that are parallel in this order have a mean cosine of +0.67, and the V–V pairs at 8.32 Å that are parallel in this order have a mean cosine of −0.50.", "In a classical Monte Carlo (UppASD) the cooled state orders at 104 K, against 193 K in mean field. Since that state isn't the collinear order that was calculated, neither of its temperatures is given as a value. Couplings from small turns may not hold so far from the calculated order, so they suggest only that turning some spins would lower it. Moments this small change their size as they turn, which the model leaves out, so the temperatures may be wrong by a factor of two or more.", "The response is on a k-mesh of 1,008 points, with a smearing of 0.1 eV.", "A metal's distant couplings converge slowly. In our test on 142 metals of up to 16 atoms, by the force theorem, a k-mesh 1.5 times as fine, with the couplings faded out by 36 Å, changed the mean-field temperature by a median 1%. It changed those stiffnesses and magnon speeds that we would give as values by a median 3%, and one in ten by over 14%, and it reversed the order's stability against small turns in 9 of the metals.", "The remaining notes are on the crystal's structure and ground state.", "The magnetic order is undecided, since the lowest states are too close to rank with confidence. DFT often gives a metal weak moments that the real one lacks, so this one's may not be real."]}, "run_times": {"this_property": ["r²SCAN single point (12 atoms, 144 k-points, spin-polarised, light settings): 5 s on 4 vCPUs (AMD EPYC).", "r²SCAN single point with exchange couplings (12 atoms, 1,008 k-points, spin-polarised): 6.2 min on 8 vCPUs (Intel Xeon).", "UppASD, classical Heisenberg Monte Carlo temperature scan with the model's ground state (4 spins and 3,938 couplings per cell, supercells of some thousands of spins): 8.1 min on 4 vCPUs (AMD EPYC).", "Together these used 82 vCPU-minutes."]}}